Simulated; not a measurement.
{"film": "amorphous InGaZnO₄ (cooled at 270 K/ps)", "defect": "an oxygen vacancy", "method": "Plane-wave PAW DFT in VASP 6.6.1, with the potentials In_d, Ga_d_GW, Zn, O and H, at 450 eV, in a periodic amorphous cell of about 72 metal atoms, made self-consistent at the one k-point (¼, ¼, ¼). Each run begins with a rough one in PBEsol, which in a charged cell gives a BRMIX warning, as it starts from neutral atoms. Every run is a single point at a structure that r²SCAN relaxed in our DFT code, in a cell that a learned potential had quenched. A defect's structure is a minimum from a search about one site. It needn't be the lowest there, nor its charge the stable one. The cell has one defect for about 100 O, and a uniform background cancels any charge. Its O are matched to the perfect film's by the least movement, which also names any vacant site, and a distance from the defect is from the nearest of that site and its H. r²SCAN and LAK are meta-GGAs, and HSE06 is a screened hybrid. A quadrupole coupling, as NMR sees it, is C_Q = eQV_zz/h, where V_zz is the largest principal value in size of the electric field gradient at the nucleus, with the atoms at rest and no spin. η is that tensor's asymmetry, from 0 to 1, and near 1 the sign of C_Q means little. Q is 2.85783 for ²H, −25.58 for ¹⁷O, 772 for ¹¹⁵In, 107 for ⁷¹Ga and 122 for ⁶⁷Zn, in mb (Pyykkö, Mol. Phys. 116, 1328, 2018), the last good to 8%. The cores are frozen, so their polarisation is left out. The atoms described are any H, any hydroxyl's O, the nearest metal to any H on metal and, where electrons are trapped, the nearby metal or pair of metals whose spheres gain most s electrons in r²SCAN. Beside an H, those must also match the metals that hold the electrons in our DFT code. If that leaves no O or no metal, the most changed one is added, which is that within 4 Å whose 1s level the defect moves most, up or down. In, Ga and Zn count as bonded to O within 2.65, 2.35 and 2.5 Å, and to H within 2.45, 2.2 and 2.25, and H to O within 1.3.", "film's_making": "The film is modelled by 8 cubic, periodic and stoichiometric cells of 168 atoms, with no surface and no hydrogen of their own. A learned potential cooled each from a melt, at 270 K/ps from 1,900 to 700 K, at no pressure. r²SCAN relaxed the cells to zero pressure, though a cube keeps a shear stress of about 1 GPa, and aged them: it put a vacancy (neutral, and +2) or a proton at each O, or a hydride beside each metal atom, relaxed, undid that and relaxed again, and kept any form that was over 0.04 eV lower with no O–O or metal–metal bond. A wider search can still find lower ones. A sputtered or ALD film isn't made so, and its structure may differ.", "known_errors": "Against PySCF's r²SCAN with all electrons in 11 small molecules, the gradients at In, Ga and Zn were on average 10 to 12% too small with the usual potentials, and 2 to 4% with semicore ones, which free the next s and p shells. With either they were about 4% too small at O, and 3% too large at H. In four cells of amorphous InGaZnO₄, semicore potentials raised In's by 10%, Ga's by 9% and Zn's by 4%. No value here is corrected for that. In five defects' cells with the usual potentials, a cutoff of 600 eV or four k-points moved an element's in r²SCAN by under 1% on average. No larger cell was tried, and no second code has repeated a film.", "lab_check": "Against seven measured couplings of Zn, Ga and O in crystalline oxides and hydroxides, r²SCAN's median miss was 20%, which misses our bar of 15%, LAK's 20% and HSE06's 18%. r²SCAN's were 20 to 26% too small at three Ga, 43% at the one Zn, and up to 17% too large at three O. With semicore potentials, which we tried afterwards, its median miss was 18%. We found none at In or H, or in a film.", "series": "Quadrupole couplings: oxygen vacancies in amorphous InGaZnO₄ (cooled at 270 K/ps)", "cell": {"name": "cell 7, site 145", "atoms_with_no_defect": "In24 Ga24 Zn24 O96", "side_Å": 12.9, "film's_density_g/cm³": 5.75}, "charge": "+2", "metals_about_the_vacant_site_in_the_perfect_film": "In2GaZn", "atoms_within_4_Å_of_the_defect_or_described_below,_by_their_numbers_in_this_cell,_xyz_in_Å": "the vacant site: 0.00 0.00 0.00; In 6: 1.17 0.36 1.91; O 98: 0.10 1.93 1.24; Zn 63: 1.13 0.90 -2.01; O 157: 0.42 -0.86 -2.40; O 165: -0.26 2.29 -1.35; In 9: -2.15 2.02 -0.36; O 120: 1.37 -2.81 -0.14; O 89: -1.38 -2.54 -1.31; O 109: -3.12 0.20 -0.63; O 124: -0.37 0.24 3.25; Ga 26: 0.53 -2.72 -1.77; O 138: 2.52 -1.15 1.85; Ga 35: 0.44 3.32 0.12; O 74: 3.20 -0.66 -1.09; Ga 31: 2.94 -1.95 0.20; In 10: -2.60 -1.11 -2.18; O 113: -2.46 2.20 1.80; O 95: -1.01 -2.56 2.63; O 103: 2.93 1.92 -1.78", "about_this_form": ["The film doesn't go back once this defect is undone, so its changes include a lasting rearrangement."], "nuclei": [{"nucleus": "¹⁷O of atom 89", "is": "the most changed O within 4 Å", "neighbours_(and_how_many_O_each_metal_has)": "Ga at 1.98 Å (5 O), In at 2.07 Å (4 O), In at 2.08 Å (5 O)", "from_the_defect_Å": 3.18, "in_the_perfect_film": "Ga at 1.84 Å (4 O), In at 2.12 Å (4 O), In at 2.16 Å (5 O)", "moved_from_there_Å": 0.22, "in_the_perfect_film_in_r²SCAN": {"C_Q_MHz": 5.58, "η": 0.14}, "C_Q_MHz": {"r²SCAN": 5.45, "LAK": 4.97, "HSE06": 5.71}, "η": {"r²SCAN": 0.36, "LAK": 0.35, "HSE06": 0.39}}, {"nucleus": "¹¹⁵In of atom 6", "is": "the most changed metal within 4 Å", "neighbours": "O at 2.02, 2.03, 2.04 and 2.06 Å; nearest metal In at 3.14 Å", "from_the_defect_Å": 2.27, "in_the_perfect_film": "O at 2.05, 2.08, 2.09, 2.15 and 2.20 Å; nearest metal Zn at 3.18 Å", "moved_from_there_Å": 0.23, "in_the_perfect_film_in_r²SCAN": {"C_Q_MHz": 186, "η": 0.95}, "C_Q_MHz": {"r²SCAN": 309, "LAK": 302, "HSE06": 328}, "η": {"r²SCAN": 0.91, "LAK": 0.92, "HSE06": 0.92}}], "other_atoms_within_4_Å": {"columns": "the atom (and its neighbours), its distance from the defect in Å, C_Q in MHz in the perfect film in r²SCAN, the same here in r²SCAN, LAK and HSE06, and η here in r²SCAN", "rows": ["O 98 (In2Ga, was In3Ga) 2.30 -2.65 -4.34 -4.13 -4.50 0.86", "Zn 63 (4 O, was 5 O) 2.47 -15.4 -20.0 -20.4 -20.9 0.63", "O 157 (Ga2Zn) 2.58 4.55 5.39 5.19 5.52 0.21", "O 165 (InGa2Zn) 2.67 -2.03 1.35 1.15 1.53 0.50", "In 9 (5 O, was 6 O) 2.97 143 -134 -133 -142 0.64", "O 120 (Ga2Zn) 3.13 5.65 5.03 4.64 5.23 0.53", "O 109 (In2Ga) 3.19 6.02 5.95 5.40 6.24 0.31", "O 124 (In2Ga) 3.28 5.67 5.71 5.22 6.01 0.13", "Ga 26 (5 O, was 4 O) 3.29 14.4 -4.3 -4.3 -4.3 0.68", "O 138 (In2Ga, was In2GaZn) 3.33 3.50 5.32 5.02 5.54 0.22", "Ga 35 (4 O) 3.35 22.2 26.6 26.6 27.6 0.29", "O 74 (Ga2Zn) 3.44 4.66 3.92 3.65 4.11 0.61", "Ga 31 (4 O) 3.53 12.0 13.8 13.8 14.5 0.81", "In 10 (4 O) 3.57 189 -127 -125 -132 0.88", "O 113 (In2Ga) 3.76 3.85 5.11 4.66 5.40 0.23", "O 95 (InGaZn) 3.81 3.44 3.47 3.28 3.60 0.41", "O 103 (Ga2Zn2) 3.93 2.78 3.31 3.21 3.40 0.28"]}, "run_times": ["r²SCAN ground state, with core levels and field gradients, in VASP, 2 runs (167 to 168 atoms): 560 to 680 s each on 16 vCPUs (AMD EPYC, Intel Xeon).", "LAK ground state, with core levels and field gradients, in VASP (167 atoms): 696 s on 16 vCPUs (Intel Xeon).", "HSE06 ground state, with core levels and field gradients, in VASP (167 atoms): 3,135 s on 16 vCPUs (AMD EPYC)."]}